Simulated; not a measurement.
{"formula": "Cs2NpSnS4", "space_group": "P2/m", "property": "relaxed structure and formation energy", "method": {"name": "r²SCAN+rVV10", "program": "dft", "known_error": "On compounds of Pa to Cm in our tests, with or without rVV10, it missed over 50 measured formation enthalpies by 0.07 to 0.08 eV per atom and 147 volumes by 2.2% on average."}, "notes": ["A learned potential took the relaxation's first steps, and DFT finished it. No distortion of lower symmetry was looked for, except any that an order of spins or orbitals brings, so the crystal may be unstable against one.", "The values with spin–orbit coupling rest on a further run, with no atom moved and the spins started along c. All the others leave it out. With Pa to Cm we haven't tested the coupling's effect on the formation energy against measurement, and it can differ much between functionals and between programs.", "The hull is built from a list of measured and predicted phases of these elements, in the same method. Most of those were relaxed by a learned potential and then loosely by DFT, which in a few left the potential's cell as it was.", "In our tests the cohesive energies of Th to Cm missed by up to 1 eV per atom.", "A label such as Cs1 counts that element's sites, in the structure's order.", "The formation energy is relative to bcc Cs, α-Np, grey Sn and orthorhombic S₈.", "Our list of phases has no other structure of this formula, so none was compared.", "A partly filled 5f shell has several states in r²SCAN, and a calculation can end in one that is up to 0.1 eV per atom above the lowest, with another gap and another ranking of the magnetic orders.", "The moments on neptunium are the spins alone, without the orbital moment, which opposes the spin and is usually as large or larger. The real moments on neptunium, and their order, may be quite different, or they may vanish.", "Neptunium has no stable isotope, so this crystal is radioactive.", "r²SCAN+rVV10 can choose the wrong magnetic order, or give one to a crystal that really has none."], "structure": {"cell": {"a": 7.315, "b": 4.149, "c": 8.224, "beta": 106.35}, "sites": [["Cs", "1a", 0, 0, 0], ["Cs", "1e", 0.5, 0.5, 0], ["Np", "1f", 0, 0.5, 0.5], ["Sn", "1g", 0.5, 0, 0.5], ["S", "2m", 0.2135, 0, 0.6816], ["S", "2n", 0.2497, 0.5, 0.3173]], "relaxed_in": "r²SCAN+rVV10", "before_relaxation": {"source": "a calculated one from the Alexandria database", "space_group": "P2/m", "cell": {"a": 7.393, "b": 4.199, "c": 8.276, "beta": 106.57}, "sites": [["Cs", "1a", 0, 0, 0], ["Cs", "1e", 0.5, 0.5, 0], ["Np", "1f", 0, 0.5, 0.5], ["Sn", "1g", 0.5, 0, 0.5], ["S", "2m", 0.2094, 0, 0.6788], ["S", "2n", 0.248, 0.5, 0.3188]]}}, "values": {"formation_energy_eV_per_atom": -1.428, "energy_above_hull_meV_per_atom": 48, "cohesive_energy_eV_per_atom": 4.21, "band_gap_eV": 0.59, "gap_is_direct": false, "least_direct_gap_eV": 0.81, "density_g_per_cm3": 5.2, "volume_Å3_per_atom": 29.94, "magnetic_order": "antiferromagnetic", "kind_of_order_is_decided_in_this_method": true, "net_moment_μB_per_formula_unit": 0.0, "formation_energy_with_spin_orbit_eV_per_atom": -1.419, "band_gap_with_spin_orbit_eV": 0.57, "dimensions_of_bonding": 3, "is_polar": false, "nearest_neighbours_Å": {"Np–S": 2.67, "Sn–S": 2.89, "Cs–S": 3.41}, "neighbours": {"Cs1": "6 S (2 at 3.41 and 4 at 3.43 Å)", "Cs2": "6 S (4 at 3.53 and 2 at 3.59 Å) [CsS₆ octahedron, angles 72 to 108°]", "Np": "6 S (2 at 2.67 and 4 at 2.77 Å) [NpS₆ octahedron, angles 83 to 97°]", "Sn": "6 S (4 at 2.89 and 2 at 2.90 Å) [SnS₆ octahedron, angles 80 to 100°]", "S1": "2 Np at 2.77 Å, 1 Sn at 2.90 Å and 3 Cs (1 at 3.41 and 2 at 3.53 Å)", "S2": "1 Np at 2.67 Å, 2 Sn at 2.89 Å and 3 Cs (2 at 3.43 and 1 at 3.59 Å)"}, "lowest_mixture_of_other_formulas": [{"formula": "Cs3SnS3", "space_group": "C2/c", "share_of_atoms": 0.438, "formation_energy_eV_per_atom": -1.268, "structure_is_by_analogy": true}, {"formula": "Np2S3", "space_group": "Pnma", "share_of_atoms": 0.312, "formation_energy_eV_per_atom": -2.137, "structure_is_from": "the Materials Project"}, {"formula": "CsSnS2", "space_group": "Pnma", "share_of_atoms": 0.25, "formation_energy_eV_per_atom": -1.012, "structure_is_from": "Alexandria"}], "energy_above_that_mixture_meV_per_atom": 48}, "notes_on_the_results": {"notes": ["Through its 6 S, Np shares edges with 2 Np and 4 Sn. Through its 6 S, Sn shares edges with 4 Np and 2 Sn. That count leaves out Cs.", "Its gap is called direct or indirect in the zone of the magnetic cell, which is twice as large as the crystal's primitive cell and folds its bands. r²SCAN puts the filled 5f levels of neptunium too high and the empty ones too low, so the real gap may be much wider than r²SCAN's."]}, "run_times": {"relaxation_and_ground_state": ["The learned potential PET-OMat, first guess at the structure, which DFT may not use (8 atoms): 10 s on 4 vCPUs (Intel Xeon).", "r²SCAN+rVV10 single point, 6 runs (8 atoms): from 32 s (80 k-points, light settings) to 1.7 min (36 k-points, spin-polarised) on 4 vCPUs (Intel Xeon), summing to 7.2 min.", "r²SCAN+rVV10 single point, 8 runs (spin-polarised): from 12 s to 40 s (both of those: 16 atoms, 40 k-points, light settings) on 16 vCPUs, summing to 3.0 min.", "r²SCAN+rVV10 relaxation, 4 runs (spin-polarised): from 30 s to 65 s (both of those: 8 atoms, 168 k-points, 2 steps) on 16 vCPUs, summing to 3.2 min.", "r²SCAN+rVV10 single point with band energies, 4 runs (16 atoms, spin-polarised): from 53 s (24 k-points, bands at 13 k-points) to 1.8 min (84 k-points, bands at 109 k-points) on 16 vCPUs (Intel Xeon), summing to 5.6 min.", "r²SCAN+rVV10+SOC single point with band energies (16 atoms, 24 k-points, bands at 13 k-points): 7.2 min on 16 vCPUs (Intel Xeon).", "Together these used 5.6 vCPU-hours."]}}